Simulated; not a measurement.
{"formula": "Cs5TlCl6", "space_group": "C2/m", "property": "band gap", "method": {"name": "HSE06, without phonons or spin–orbit coupling, but for the values that name the coupling", "program": "dft", "known_error": "In our tests on ten halides of Tl or Pb, HSE06 without spin–orbit coupling missed the measured gap by 0.3 eV on average, either way."}, "notes": ["The change that spin–orbit coupling makes to the gap is from HSE06 made self-consistent with it.", "In our tests on five halides of Tl or Pb, HSE06's gap with the coupling was 0.4 to 1.0 eV narrower than the measured one.", "Coordinates of k are in the reciprocal axes of the conventional cell."], "structure": {"cell": {"a": 8.364, "b": 14.477, "c": 8.352, "beta": 109.53}, "sites": [["Cs", "2a", 0, 0, 0], ["Cs", "4g", 0, 0.3303, 0], ["Cs", "4h", 0, 0.1657, 0.5], ["Tl", "2d", 0, 0.5, 0.5], ["Cl", "4i", 0.2633, 0, 0.7444], ["Cl", "8j", 0.2394, 0.3406, 0.7409]], "relaxed_in": "r²SCAN+rVV10", "starting_structure": "a calculated one from the Alexandria database"}, "values": {"band_gap_eV": 5.68, "gap_type": "direct", "valence_top_at": "zone-boundary point k = (0, 0, 0.5)", "conduction_bottom_at": "zone-boundary point k = (0, 0, 0.5)", "least_direct_gap_eV": 5.68, "band_gap_with_spin_orbit_eV": 5.23, "least_direct_gap_with_spin_orbit_eV": 5.23}, "ground_state": {"method": "r²SCAN+rVV10", "program": "dft", "energy_above_hull_meV_per_atom": 44, "band_gap_eV": 5.03, "band_gap_with_spin_orbit_eV": 4.56, "magnetic_order": "none"}, "run_times": {"this_property": ["HSE06 single point with band energies, 2 runs (12 atoms): 6 s (8 k-points, bands at 1 k-point) and 13 s (18 k-points, bands at 8 k-points) on 16 vCPUs (AMD EPYC).", "HSE06+SOC single point with band energies (12 atoms, 8 k-points, bands at 1 k-point): 82 s on 16 vCPUs (Intel Xeon).", "Together these used 27 vCPU-minutes."]}}